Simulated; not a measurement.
{"material": "amorphous Ge₀.₈Si₀.₂O₁.₂₂N₀.₅₂ on monolayer MoS₂", "family": "amorphous insulators on monolayer channels", "design": {"channel": "MoS2", "host": "Ge", "guest": "Si", "share": 0.2, "nitrogen": 0.3}, "what": "one cell of amorphous Ge₀.₈Si₀.₂O₁.₂₂N₀.₅₂", "formula": "Ge36N24O54Si9", "method": "Quenched from the melt with the learned potential PET-MAD, which also gave the vibrations, and relaxed with its cell in r²SCAN (our DFT code). The gap with vibrations is from one snapshot, so its difference from the gap at rest is noisy. A gap is at Γ. It passes over one filled level for every 20 anions, and up to as many empty ones that are spread over fewer than ten atoms. The optical permittivity is from r²SCAN in VASP.", "check_against_measurements": {"summary": "This method failed its check, against 20 barriers for holes by photoemission on MoS₂ and WS₂ of one or more layers. A change of insulator was 1.31 eV off (root mean square), where 0.5 was allowed and predicting no change gives 1.28. The values were 1.0 eV off, and the worst, one each of TiO₂ and ZnO, 2.5 eV. Three changes of channel on silica were 0.95 eV off, against 0.57. Six conduction edges by internal photoemission were from 0.4 eV too low to 1.4 eV too high. These figures are from before hydrogen was tethered to the anions in the melt. The channel's gap, which the barrier for electrons subtracts, is unchecked, as are the density, the permittivity and the bonds.", "properties": {}}, "caveats": ["By our own rule, a cell is partly crystallised if its cations' strongest Bragg peak is over half a perfect crystal's. Glassy ones have 0.15 to 0.4 of it, and some lie between.", "The hybrid's gaps of these glasses can miss those of real films by about 2 eV either way. Silica's is 9.9 eV against a measured 8.9 (Afanas'ev and Stesmans, 2000)."], "quench_ps": 15.0, "partly_crystallised": false, "density_g_cm3": 3.813, "optical_permittivity_zz": 3.121, "gap_ev": {"r2scan": 2.596, "hse06": 3.625, "dielectric_dependent_pbe0": 5.016, "dielectric_dependent_pbe0_with_vibrations": 4.803}, "cations": {"Ge": {"anions_around": 4.028, "median_bond_angstrom": 1.784}, "Si": {"anions_around": 4.0, "median_bond_angstrom": 1.625}}, "largest_force_left_ev_angstrom": 0.06, "structure_from_learned_potential": {"lattice_angstrom": [[12.132, 0.0, 0.0], [0.0, 12.132, 0.0], [0.0, 0.0, 12.132]], "sites_fractional": [["O", 0.6619, 0.3976, 0.7558], ["O", 0.618, 0.2109, 0.5727], ["N", 0.04, 0.9369, 0.3728], ["O", 0.2647, 0.8111, 0.9484], ["N", 0.8568, 0.5527, 0.5602], ["O", 0.354, 0.4803, 0.4572], ["O", 0.195, 0.7126, 0.7668], ["Ge", 0.8923, 0.2794, 0.8981], ["N", 0.6626, 0.4247, 0.5199], ["O", 0.9772, 0.6767, 0.7127], ["O", 0.7904, 0.8754, 0.3161], ["N", 0.536, 0.8493, 0.3329], ["N", 0.2537, 0.1096, 0.719], ["N", 0.8897, 0.0652, 0.438], ["Ge", 0.3251, 0.4382, 0.5909], ["O", 0.244, 0.5366, 0.658], ["Ge", 0.4107, 0.3446, 0.7936], ["Ge", 0.6109, 0.2943, 0.4509], ["O", 0.0712, 0.6223, 0.5084], ["Si", 0.1064, 0.1952, 0.1592], ["O", 0.7117, 0.7885, 0.0806], ["Ge", 0.6744, 0.7982, 0.3576], ["Si", 0.2807, 0.0318, 0.2124], ["Ge", 0.7392, 0.6651, 0.0047], ["Ge", 0.6853, 0.4428, 0.8925], ["O", 0.3023, 0.2013, 0.9197], ["Ge", 0.5535, 0.6796, 0.8205], ["O", 0.1091, 0.1694, 0.4778], ["N", 0.8222, 0.7508, 0.9057], ["Ge", 0.8952, 0.9767, 0.3155], ["Ge", 0.3191, 0.217, 0.0587], ["Ge", 0.3993, 0.5716, 0.1843], ["O", 0.1923, 0.2751, 0.0939], ["O", 0.1426, 0.9643, 0.5707], ["Si", 0.9585, 0.2254, 0.6547], ["O", 0.977, 0.0973, 0.6298], ["Ge", 0.7842, 0.8762, 0.9842], ["N", 0.5095, 0.7669, 0.9495], ["O", 0.7977, 0.5797, 0.1054], ["O", 0.952, 0.6679, 0.2836], ["Ge", 0.4143, 0.7715, 0.3836], ["N", 0.6734, 0.9662, 0.9379], ["Ge", 0.0549, 0.4705, 0.9583], ["N", 0.435, 0.9828, 0.8653], ["Si", 0.221, 0.9777, 0.6769], ["O", 0.3227, 0.6427, 0.085], ["Ge", 0.6963, 0.1204, 0.9551], ["N", 0.8828, 0.2895, 0.5413], ["O", 0.5518, 0.0225, 0.6593], ["N", 0.7303, 0.6488, 0.3403], ["Ge", 0.8078, 0.417, 0.5494], ["Ge", 0.5138, 0.9693, 0.2455], ["O", 0.879, 0.2542, 0.7565], ["Ge", 0.832, 0.1962, 0.434], ["Ge", 0.0675, 0.6263, 0.3612], ["N", 0.6485, 0.5885, 0.9113], ["O", 0.0501, 0.4791, 0.1025], ["N", 0.0448, 0.2781, 0.2595], ["O", 0.6219, 0.05, 0.2927], ["Ge", 0.0363, 0.0394, 0.4994], ["O", 0.1641, 0.9239, 0.7865], ["O", 0.9013, 0.9491, 0.0278], ["Ge", 0.5598, 0.7278, 0.5944], ["Ge", 0.5315, 0.9174, 0.9705], ["N", 0.4649, 0.209, 0.7768], ["O", 0.6137, 0.3629, 0.9892], ["O", 0.3218, 0.0778, 0.0934], ["O", 0.0512, 0.7854, 0.9091], ["Ge", 0.1687, 0.8602, 0.3297], ["Ge", 0.7807, 0.6653, 0.4842], ["O", 0.4258, 0.6606, 0.2907], ["O", 0.2659, 0.3084, 0.5651], ["O", 0.4406, 0.7144, 0.5137], ["O", 0.8994, 0.7468, 0.5172], ["O", 0.958, 0.5634, 0.9058], ["Si", 0.3707, 0.3891, 0.3599], ["O", 0.2831, 0.2905, 0.3564], ["O", 0.0338, 0.1204, 0.0772], ["Ge", 0.9516, 0.6976, 0.8555], ["O", 0.2664, 0.347, 0.7755], ["Ge", 0.4666, 0.9268, 0.7275], ["N", 0.4504, 0.4184, 0.6686], ["O", 0.1821, 0.5184, 0.9046], ["Si", 0.9656, 0.6516, 0.5845], ["O", 0.4297, 0.2985, 0.0977], ["O", 0.5037, 0.5082, 0.1049], ["O", 0.3905, 0.0315, 0.2895], ["Si", 0.9073, 0.0773, 0.0708], ["N", 0.8453, 0.1586, 0.9732], ["Ge", 0.5839, 0.1558, 0.7049], ["O", 0.3398, 0.9166, 0.6564], ["N", 0.7181, 0.2411, 0.352], ["Ge", 0.1582, 0.2238, 0.356], ["N", 0.1788, 0.1181, 0.2528], ["O", 0.2237, 0.9108, 0.2039], ["Ge", 0.833, 0.5927, 0.245], ["O", 0.6812, 0.163, 0.8136], ["O", 0.4926, 0.3303, 0.3777], ["N", 0.6316, 0.1522, 0.0854], ["O", 0.3469, 0.454, 0.246], ["N", 0.6751, 0.7684, 0.51], ["O", 0.4913, 0.9298, 0.1084], ["O", 0.4245, 0.4191, 0.9161], ["O", 0.1621, 0.7173, 0.3085], ["Ge", 0.3706, 0.7168, 0.9715], ["Ge", 0.7045, 0.1373, 0.2111], ["Ge", 0.018, 0.4222, 0.2321], ["Ge", 0.3635, 0.1107, 0.8283], ["O", 0.8169, 0.3993, 0.9248], ["Ge", 0.2487, 0.5828, 0.7931], ["O", 0.8798, 0.4555, 0.2713], ["N", 0.5935, 0.6099, 0.6819], ["Si", 0.1701, 0.8104, 0.8539], ["O", 0.0257, 0.332, 0.9249], ["O", 0.2957, 0.8518, 0.4063], ["O", 0.1022, 0.491, 0.3281], ["Si", 0.492, 0.3966, 0.0306], ["Ge", 0.2092, 0.2481, 0.6839], ["O", 0.072, 0.2899, 0.6785], ["N", 0.5406, 0.8004, 0.7246], ["Ge", 0.588, 0.4672, 0.6507], ["N", 0.8487, 0.0763, 0.2021], ["O", 0.3824, 0.6256, 0.8495]]}, "structure_after_r2scan": {"lattice_angstrom": [[12.081, 0.124, -0.065], [0.124, 12.37, -0.007], [-0.065, -0.007, 11.854]], "sites_fractional": [["O", 0.6562, 0.3988, 0.7676], ["O", 0.6311, 0.2022, 0.56], ["N", 0.037, 0.9424, 0.3679], ["O", 0.2688, 0.8178, 0.9483], ["N", 0.8571, 0.5501, 0.5608], ["O", 0.3449, 0.4764, 0.4621], ["O", 0.2004, 0.7061, 0.7717], ["Ge", 0.8881, 0.2816, 0.9026], ["N", 0.6598, 0.4214, 0.5234], ["O", 0.9814, 0.6802, 0.7107], ["O", 0.7865, 0.8753, 0.3172], ["N", 0.5337, 0.8487, 0.3296], ["N", 0.2366, 0.1081, 0.741], ["N", 0.884, 0.0643, 0.4406], ["Ge", 0.3201, 0.4299, 0.597], ["O", 0.2395, 0.526, 0.6684], ["Ge", 0.4154, 0.3267, 0.7979], ["Ge", 0.6093, 0.2981, 0.4452], ["O", 0.0741, 0.6224, 0.5077], ["Si", 0.1102, 0.199, 0.1463], ["O", 0.7199, 0.7913, 0.0843], ["Ge", 0.6731, 0.7958, 0.3552], ["Si", 0.2795, 0.0317, 0.2052], ["Ge", 0.742, 0.67, 0.0039], ["Ge", 0.6839, 0.4472, 0.905], ["O", 0.3791, 0.2067, 0.9251], ["Ge", 0.5492, 0.6771, 0.8239], ["O", 0.1029, 0.1723, 0.4725], ["N", 0.8255, 0.7517, 0.9044], ["Ge", 0.8888, 0.9759, 0.3161], ["Ge", 0.3329, 0.2167, 0.0619], ["Ge", 0.3926, 0.5752, 0.1903], ["O", 0.1968, 0.266, 0.0686], ["O", 0.1444, 0.9741, 0.5665], ["Si", 0.9551, 0.2285, 0.6568], ["O", 0.9776, 0.103, 0.6325], ["Ge", 0.7902, 0.8768, 0.9837], ["N", 0.5118, 0.7682, 0.9529], ["O", 0.8047, 0.5804, 0.0997], ["O", 0.9554, 0.668, 0.2775], ["Ge", 0.4115, 0.7755, 0.3817], ["N", 0.6767, 0.9647, 0.9369], ["Ge", 0.0547, 0.4684, 0.9575], ["N", 0.4429, 0.9818, 0.8608], ["Si", 0.2183, 0.9815, 0.6797], ["O", 0.3191, 0.6569, 0.0943], ["Ge", 0.6922, 0.1173, 0.9522], ["N", 0.881, 0.2889, 0.5386], ["O", 0.565, 0.0103, 0.6491], ["N", 0.7314, 0.6496, 0.3353], ["Ge", 0.8076, 0.4172, 0.5482], ["Ge", 0.5141, 0.9712, 0.2467], ["O", 0.8715, 0.2575, 0.7578], ["Ge", 0.8194, 0.1914, 0.4408], ["Ge", 0.0724, 0.6283, 0.3576], ["N", 0.6499, 0.5921, 0.9146], ["O", 0.0503, 0.4867, 0.1031], ["N", 0.0528, 0.2843, 0.2476], ["O", 0.6213, 0.0505, 0.295], ["Ge", 0.0332, 0.0455, 0.4976], ["O", 0.1604, 0.9138, 0.7793], ["O", 0.906, 0.9524, 0.0231], ["Ge", 0.556, 0.7231, 0.5944], ["Ge", 0.5361, 0.9159, 0.9693], ["N", 0.4503, 0.1964, 0.7315], ["O", 0.6228, 0.3715, 0.0128], ["O", 0.3215, 0.0775, 0.0837], ["O", 0.055, 0.7806, 0.9132], ["Ge", 0.1646, 0.8638, 0.3237], ["Ge", 0.7782, 0.6606, 0.4838], ["O", 0.4298, 0.6558, 0.3022], ["O", 0.2569, 0.3052, 0.5719], ["O", 0.4318, 0.7257, 0.5181], ["O", 0.8964, 0.7408, 0.5129], ["O", 0.9607, 0.5611, 0.8968], ["Si", 0.363, 0.3914, 0.3592], ["O", 0.2826, 0.2904, 0.3561], ["O", 0.0314, 0.1229, 0.0719], ["Ge", 0.9553, 0.6964, 0.8559], ["O", 0.2679, 0.3338, 0.7919], ["Ge", 0.4735, 0.9251, 0.7214], ["N", 0.4476, 0.4108, 0.6737], ["O", 0.1861, 0.5131, 0.9138], ["Si", 0.9661, 0.6487, 0.5821], ["O", 0.4291, 0.3074, 0.1147], ["O", 0.4957, 0.5127, 0.1084], ["O", 0.3884, 0.0321, 0.2871], ["Si", 0.9063, 0.078, 0.069], ["N", 0.8393, 0.161, 0.9738], ["Ge", 0.5834, 0.1455, 0.6896], ["O", 0.3426, 0.9338, 0.6529], ["N", 0.7144, 0.2422, 0.3453], ["Ge", 0.1581, 0.2244, 0.3514], ["N", 0.1821, 0.1232, 0.2445], ["O", 0.2199, 0.9152, 0.1961], ["Ge", 0.837, 0.5933, 0.2427], ["O", 0.6671, 0.1636, 0.8115], ["O", 0.4885, 0.3363, 0.3736], ["N", 0.6212, 0.1489, 0.0816], ["O", 0.3336, 0.4614, 0.2473], ["N", 0.6709, 0.7607, 0.5095], ["O", 0.4902, 0.9307, 0.1074], ["O", 0.4397, 0.412, 0.9147], ["O", 0.1626, 0.7221, 0.3059], ["Ge", 0.3735, 0.7232, 0.9784], ["Ge", 0.6989, 0.1379, 0.209], ["Ge", 0.0213, 0.4256, 0.2323], ["Ge", 0.3703, 0.1056, 0.8213], ["O", 0.8189, 0.4035, 0.9309], ["Ge", 0.2528, 0.578, 0.803], ["O", 0.8831, 0.4588, 0.2754], ["N", 0.5829, 0.6053, 0.6832], ["Si", 0.1716, 0.8067, 0.854], ["O", 0.0227, 0.3314, 0.9315], ["O", 0.293, 0.8576, 0.4016], ["O", 0.1072, 0.4937, 0.3287], ["Si", 0.4944, 0.3977, 0.0408], ["Ge", 0.2039, 0.2463, 0.6947], ["O", 0.0667, 0.2919, 0.6873], ["N", 0.539, 0.796, 0.7257], ["Ge", 0.5822, 0.4639, 0.6563], ["N", 0.8439, 0.0734, 0.2001], ["O", 0.3862, 0.6234, 0.8611]]}, "run_times": ["r²SCAN and HSE06 on the channel in our DFT code, 2 runs (3 to 12 atoms): 8 to 30 s each on 16 vCPUs (AMD EPYC, Intel Xeon).", "melt, quench and vibrations of the glass with PET-MAD, 6 runs (123 atoms): 2,775 to 3,257 s each on 4 vCPUs (AMD EPYC).", "r²SCAN relaxation of the glass in our DFT code, 6 runs (123 atoms): 227 to 392 s each on 16 vCPUs (AMD EPYC).", "levels of the glass in our DFT code, once with HSE06 and twice with dielectric-dependent PBE0, 6 runs (123 atoms): 501 to 865 s each on 16 vCPUs (AMD EPYC).", "melt and quench of the film with PET-MAD, 16 runs (143 atoms): 846 to 2,994 s each on 4 vCPUs (AMD EPYC, Intel Xeon).", "relaxation of the sheet on the film with PET-MAD and D3, 16 runs (179 atoms): 497 to 1,065 s each on 4 vCPUs (AMD EPYC).", "r²SCAN+rVV10 relaxation of the stack in our DFT code, 16 runs (179 atoms): 98 to 431 s each on 16 vCPUs (AMD EPYC, Intel Xeon)."]}